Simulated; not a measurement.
{"formula": "MgZnS2", "space_group": "Pmc2_1", "property": "point defect", "of": {"defect": "Mg vacancy"}, "method": {"name": "r²SCAN supercell at one k-point, searched from several starting structures in PBEsol, corrected for its size, and set against HSE06's band edges", "program": "VASP 6.6.1, with our DFT code for the band edges and the permittivity, and pydefect 0.10.1 for the correction"}, "notes": ["Charges from +4 to −2 were calculated, in a supercell of 48 atoms whose images lie 10.1 Å apart. There, at one mean-value k-point, away from Γ, VASP relaxed 47 defect structures with PBEsol, and then, with r²SCAN, the best at each charge that the defect held. A relaxation stops, often at its first step in the second functional, once it is predicted to gain under 4 meV more in the first or 8 meV in the second, and that gain is counted. One that runs out of steps may have up to 50 meV left. The size correction (after Kumagai and Oba) uses a static permittivity of 7.1 to 7.6 by axis.", "Only the nearest neighbours are listed, so longer bonds may be left out.", "The remaining notes are on the crystal's structure and ground state.", "The gap in r²SCAN is typically 20 to 30% too narrow, by our tests."], "caution": "Some of these results are doubtful; see the notes after them.", "values": {"stable_charges": null, "transition_levels": null, "formation_energy_with_fermi_level_at_valence_band_top_eV": null, "formation_energy_with_fermi_level_in_mid_gap_eV": null}, "structure": {"cell": {"a": 3.906, "b": 6.795, "c": 6.368}, "sites": [["Mg", "2a", 0, 0.1708, 0], ["Zn", "2b", 0.5, 0.336, 0.5], ["S", "2a", 0, 0.1737, 0.3853], ["S", "2b", 0.5, 0.3434, 0.8679]], "relaxed_in": "r²SCAN", "starting_structure": "a calculated one from the Alexandria database"}, "ground_state": {"method": "r²SCAN", "program": "our DFT code", "energy_above_hull_meV_per_atom": 26, "magnetic_order": "none"}, "notes_on_the_results": {"notes": ["The band edges are HSE06's, by our DFT code, 3.9 eV apart. Aligned by the mean electrostatic potential, HSE06's valence-band top lies 0.45 eV below r²SCAN's, and its conduction-band bottom 0.13 eV above r²SCAN's, whose gap is 3.30 eV with the supercell's settings. Unless it is said below, a deep level stays put while those edges move, so its depth changes by that edge's shift.", "The defect's levels aren't settled, since at a charge of +2 the whole cell rearranged. Started from the same rearrangement, the perfect supercell gains nothing that matters in PBEsol, so the rearrangement is the defect's own, and reaches too far for this cell.", "The study goes on without counting those runs of the defect, so none of the numbers below is settled. As the Fermi level rises through the gap, the defect's charge goes from +2 to 0, then −1, then −2. (+2/0) lies 0.88 eV above the valence-band top and 3.00 eV below the conduction-band bottom. It takes more than one electron at once, and there the charge +1 lies at most 0.88 eV higher (which is what a free hole adds to the charge of 0), so the size of any negative U isn't known. (0/−1) isn't settled: it comes out 1.08 eV above the valence-band top and 2.80 eV below the conduction-band bottom, but would move towards the trapped hole's level by as much as that one is too deep. The crossing (0/−2) doesn't depend on that, and lies 1.47 eV above the valence-band top. (−1/−2) lies 1.86 eV above the valence-band top and 2.02 eV below the conduction-band bottom: its hole traps itself on a single S (one with 1 Mg and 2 Zn neighbours). That comes from the closed shell's own orbital, counted from the band edge, which avoids the self-interaction that spreads such a carrier. This level moves with that edge, so HSE06's shift is no part of its depth.", "At a charge of −2, its 4 nearest S (at first 2.44 Å away) move about 0.05 Å inwards. At a charge of 0, one S atom nearby moves 1.0 Å, and then has 1 S at 2.11 Å, 1 Zn at 2.38 Å and 1 Mg at 2.47 Å, while one other S atom moves 1.0 Å. At a charge of +2, one S atom nearby moves 2.8 Å, into the empty site, and then has 2 S at 2.11 Å. At a charge of −1 the defect has the trapped hole. 73% of its orbital is on one S. The S's 2 bonds to Zn, of 2.27 Å, lengthen by 0.11 Å, and its bond to Mg, of 2.37 Å, lengthens by 0.11 Å. The S moves 0.23 Å relative to those neighbours.", "Formation energy, not settled: 1.71 eV with the Fermi level in mid-gap (0.88 eV at the valence-band top and −2.18 eV at the conduction-band bottom), under the conditions of growth that favour the defect most, with a chemical potential, counted from the element at 0 K, of −3.35 eV for Mg, in equilibrium with elemental S and solid MgS from the Materials Project. Under the conditions that favour it least, it costs 1.96 eV more. Where the energy is below zero, the defect would form until it had moved the Fermi level. These energies put the crystal 26 meV per atom above its competing phases of other formulas, which is within the functional's error, so it is taken as level with them, which narrows the chemical potentials' range or fixes them.", "At a charge of −1 the defect can capture an electron from the conduction-band bottom, which frees 2.02 eV. Its luminescence isn't settled, since its levels aren't, so these numbers are only for information. The atoms then move, by 3.1 amu^½ Å in mass-weighted distance, and give 0.51 eV to phonons, so the emission peaks at 1.52 eV. Of that relaxation, 0.14 eV is the correction for the cell's size, mostly for the ions' polarisation beyond it. The motion and its forces are only those within the cell. By the forces that set off that motion, the phonons' mean energy is 29 meV, and so the Huang–Rhys factor is 17. That makes the band 0.28 eV wide at half its height in the cold, and 0.40 eV at 300 K. The two states' parabolas cross 1.1 eV up, which is the classical barrier to capture without light. Any error in HSE06's gap passes into these energies.", "At a charge of +2 at least one starting structure didn't settle, or rearranged the whole cell, and is left out. At a charge of 0 or above, the vacancy's holes can bond the anions around it in many ways. So further starting structures brought those anions together, or moved one towards the empty site. The most promising new structures, if any, were also relaxed in r²SCAN, and count where it finds them clearly lower. A still lower one isn't ruled out.", "These further numbers aren't settled. Another state at a charge of +2 isn't counted, since the whole cell rearranged. If it is counted, then by r²SCAN's own states, at +4, +3, +2, +1, 0, −1 and −2, without the trapped one, (+2/0) lies 1.05 eV above the valence-band top."], "on_the_method": {"known_error": "This sort of defect wasn't checked systematically, but donors' levels deeper than 0.1 eV were 0.4 eV from measured ones on average, and anion vacancies' 0.6 eV; formation energies were 0.5 eV off for Schottky and Frenkel pairs, nearly all in halides, and a like calculation of neutral oxygen vacancies was 0.8 eV off."}}, "run_times": {"this_property": ["Our DFT code, r²SCAN single point (8 atoms, 54 k-points): 7 s on 4 vCPUs (AMD EPYC).", "Our DFT code, HSE06 single point with band energies (8 atoms, 45 k-points, bands at 1 k-point): 25 s on 16 vCPUs (AMD EPYC).", "Our DFT code, r²SCAN single point with band energies (8 atoms, 128 k-points, bands at 4 k-points): 10 s on 4 vCPUs (AMD EPYC).", "Our DFT code, r²SCAN DFPT Γ-point phonons, permittivity and Born charges with their ground state (8 atoms, 54 k-points, further k-points of its own for the field's response): 44 s on 16 vCPUs (Intel Xeon).", "pydefect, finite-size charge corrections, 53 runs: 2 to 4 s each on 4 vCPUs, summing to 2.2 min.", "Its runs, timed or not, include those on the perfect crystal, and any on an element, but not those behind its hull of competing phases."]}}